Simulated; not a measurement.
{"formula": "Sc5Sn3", "space_group": "P6_3/mcm", "property": "relaxed structure and ground state", "method": {"name": "rev-vdW-DF2", "program": "VASP 6.6.1", "in_general": "The crystal is relaxed with density functional theory in VASP, a plane-wave PAW code, using rev-vdW-DF2, a nonlocal van der Waals functional, with spin. DFT starts from a learned potential's guess (PET-MAD or PET-OMat) where that lies near the starting structure, and from the starting structure too where the guess goes far. A few collinear magnetic orders are tried wherever a moment survives, and the relaxation keeps the starting symmetry unless such an order lowers it. All this is at 0 K, for perfectly ordered crystals, without zero-point energy, spin–orbit coupling or a Hubbard U. VASP gives the energies, forces and stresses, and our own optimiser moves the atoms and the cell, with the stress corrected for the finite cutoff."}, "structure": {"cell": {"a": 8.391, "c": 6.046}, "sites": [["Sc", "4d", "1/3", "2/3", 0], ["Sc", "6g", 0.2358, 0, 0.25], ["Sn", "6g", 0.6054, 0, 0.25]], "relaxed_in": "rev-vdW-DF2", "starting_structure": "a measured one from the Crystallography Open Database", "before_relaxation": {"space_group": "P6_3/mcm", "cell": {"a": 8.35, "c": 6.055}, "sites": [["Sc", "4d", "1/3", "2/3", 0], ["Sc", "6g", 0.2376, 0, 0.25], ["Sn", "6g", 0.6049, 0, 0.25]]}}, "values": {"volume_Å3_per_atom": 23.04, "density_g_per_cm3": 5.23, "formation_energy_eV_per_atom": -0.723, "band_gap_eV": 0.0, "magnetic_order": "none"}, "measured": ["Measured at an unlisted temperature: a = 8.350 Å and c = 6.055 Å (Derkach et al., Zeitschrift für Kristallographie - New Crystal Structures 212, 290, 1997; COD 8104090). The relaxed volume is 0.8% larger. In the measured cell, the relaxed fractional coordinates put every atom within 0.02 Å of its measured place."], "notes_on_the_results": {"notes": ["Relaxed Sc₅Sn₃: space group P6_3/mcm, 16 atoms in the primitive cell, 23.04 Å³ per atom, 5.23 g/cm³", "Neighbours: Sc1 has 6 Sn at 2.99 Å and 8 Sc (2 at 3.02 and 6 at 3.61 Å). Sc2 has 5 Sn (2 at 2.89, 1 at 3.10 and 2 at 3.30 Å) and 10 Sc (2 at 3.43 and 8 at 3.61 Å). Sn has 9 Sc at 2.89 to 3.30 Å and 2 Sn at 3.50 Å.", "Formation energy: −0.723 eV per atom, from hcp Sc (space group P6_3/mmc) and grey Sn (space group Fd-3m).", "Magnetism: no moments. No lower state came from starting with parallel spins.", "Band gap (rev-vdW-DF2): none, so it is a metal. The density of states at the Fermi level, averaged over about 0.1 eV, is 0.67 per eV per atom."]}, "run_times": {"this_calculation": ["VASP, rev-vdW-DF2 single point, 4 runs (16 atoms): from 94 s (96 k-points, light settings) to 3.5 min (96 k-points, spin-polarised, light settings) on 32 vCPUs, summing to 10 min.", "The learned potential PET-OMat, finite-difference Hessian to precondition DFT's relaxation (16 atoms): 9 s on 4 vCPUs (AMD EPYC).", "VASP, rev-vdW-DF2 relaxation (16 atoms, 80 k-points, 4 steps): 5.6 min on 32 vCPUs (AMD EPYC).", "VASP, rev-vdW-DF2 single point with band energies (16 atoms, 175 k-points, bands at 64 k-points): 19 min on 32 vCPUs (AMD EPYC).", "Together these used 18 vCPU-hours."]}}